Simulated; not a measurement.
{"formula": "IrAs3", "space_group": "Im-3", "property": "the elastic constants, and the bulk, shear and Young's moduli", "method": {"name": "small strains, starting from the crystal as relaxed in vdW-DF3-opt2", "program": "VASP 6.6.1", "run_in": "vdW-DF3-opt2", "as_run": ["VASP strained the relaxed crystal, in vdW-DF3-opt2."], "in_general": "The cell is strained slightly along each independent direction, its atoms are relaxed, and the elastic constants are read from the stresses, in the ground state's own method and magnetic order. The moduli are Hill's means for a dense polycrystal at 0 K. They say how a perfect crystal gives at first, and nothing of when it yields or breaks. Our DFT code, VASP or ABINIT gives the forces and stresses, and our own scripts fit the constants to them. Outside our DFT code they also relax the atoms, and they correct VASP's stress for its cutoff."}, "notes": ["VASP strained the relaxed crystal, in vdW-DF3-opt2."], "values": {"bulk_modulus_in_GPa": 133, "shear_modulus_in_GPa": 86, "Young's_modulus_in_GPa": 213}, "structure": {"cell": {"a": 8.545}, "sites": [["Ir", "8c", 0.25, 0.25, 0.25], ["As", "24g", 0, 0.1458, 0.3476]], "relaxed_in": "vdW-DF3-opt2", "starting_structure": "a measured one from the Crystallography Open Database"}, "notes_on_the_results": {"notes": ["Elastic constants in GPa (atoms relaxed under strains of about 2%): C₁₁ = 260, C₁₂ = 70.3, C₄₄ = 80.8.", "A polycrystal, by Hill's mean: bulk modulus 133 GPa, shear modulus 86.1 GPa, Young's modulus 213 GPa, Poisson's ratio 0.23."]}, "run_times": {"this_calculation": ["The learned potential PET-OMat, finite-difference Hessian to precondition DFT's relaxation, 2 runs (16 atoms): 12 s each on 4 vCPUs (AMD EPYC).", "VASP, vdW-DF3-opt2 relaxation in a fixed cell for the elastic constants, 2 runs (16 atoms, 8×8×8 k-mesh, 3 steps): 20 to 22 min each on 32 vCPUs.", "Together these used 23 vCPU-hours."]}}